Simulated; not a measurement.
{"formula": "MgCo2Mn2O8", "space_group": "Imm2", "property": "relaxed structure and formation energy", "method": {"name": "r²SCAN+U (U = 2.3 eV on Co and 1.7 eV on Mn)", "program": "dft", "known_error": "On oxides and halides with a U in our tests, it missed measured formation enthalpies by 0.03 eV per atom and volumes by 1% on average. Its competing phases and elements may have used any of our builds. Put on one zero, their energies agreed within 0.13 meV per atom in nine of ten, but about one magnetic run in fifty ended in another state."}, "notes": ["A learned potential took the relaxation's first steps, and DFT finished it. No distortion of lower symmetry was looked for, except any that an order of spins or orbitals brings, so the crystal may be unstable against one.", "The hull is built from a list of measured and predicted phases of these elements, in the same method. Most of those were relaxed by a learned potential and then loosely by DFT, which in a few left the potential's cell as it was.", "The energies of the metals with a U, and of O₂, F₂ and Cl₂, each have a shift that is fitted to measured formation enthalpies.", "A label such as O1 counts that element's sites, in the structure's order.", "The formation energy is relative to hcp Mg, Co's fitted energy, Mn's fitted energy and O₂'s fitted energy.", "The relaxed crystal is itself among the listed phases, one from the Materials Project.", "Its gap is called direct or indirect in the zone of the magnetic cell, which is twice as large as the crystal's primitive cell and folds its bands.", "In our tests on oxides, the gap in r²SCAN with a U missed measured ones by 0.5 eV on average, and was about as often too wide as too narrow.", "r²SCAN+U can choose the wrong magnetic order, or give one to a crystal that really has none."], "structure": {"cell": {"a": 5.72, "b": 5.749, "c": 8.046}, "sites": [["Mg", "2a", 0, 0, 0], ["Co", "4c", 0.2471, 0, 0.3799], ["Mn", "4d", 0, 0.2448, 0.6246], ["O", "4c", 0.219, 0, 0.6161], ["O", "4c", 0.2774, 0, 0.1394], ["O", "4d", 0, 0.219, 0.3942], ["O", "4d", 0, 0.2783, 0.8641]], "relaxed_in": "r²SCAN+U (U = 2.3 eV on Co and 1.7 eV on Mn)", "before_relaxation": {"source": "a calculated one from the Materials Project", "space_group": "Imm2", "cell": {"a": 5.789, "b": 5.837, "c": 8.172}, "sites": [["Mg", "2a", 0, 0, 0], ["Co", "4c", 0.2465, 0, 0.3802], ["Mn", "4d", 0, 0.2453, 0.6256], ["O", "4c", 0.2211, 0, 0.6148], ["O", "4c", 0.2758, 0, 0.1403], ["O", "4d", 0, 0.217, 0.3937], ["O", "4d", 0, 0.279, 0.8649]]}}, "values": {"formation_energy_eV_per_atom": -1.786, "energy_above_hull_meV_per_atom": 31, "band_gap_eV": 2.0, "gap_is_direct": false, "least_direct_gap_eV": 2.11, "density_g_per_cm3": 4.77, "volume_Å3_per_atom": 10.18, "magnetic_order": "antiferromagnetic", "kind_of_order_is_decided_in_this_method": true, "net_moment_μB_per_formula_unit": 0.0, "dimensions_of_bonding": 3, "is_polar": true, "nearest_neighbours_Å": {"Mn–O": 1.86, "Co–O": 1.9, "Mg–O": 1.94}, "neighbours": {"Mg": "4 O at 1.94 Å [MgO₄ tetrahedron]", "Co": "6 O at 1.90 to 1.94 Å [CoO₆ octahedron, angles 82 to 97°]", "Mn": "6 O at 1.86 to 1.95 Å [MnO₆ octahedron, angles 82 to 97°]", "O1": "2 Mn at 1.89 Å and 1 Co at 1.91 Å", "O2": "1 Co at 1.94 Å, 1 Mg at 1.94 Å and 2 Mn at 1.95 Å", "O3": "1 Mn at 1.86 Å and 2 Co at 1.90 Å", "O4": "2 Co at 1.93 Å, 1 Mn at 1.94 Å and 1 Mg at 1.94 Å"}, "shortest_distances_of_other_pairs_Å": {"Co–Mn": 2.8, "Mn–Mn": 2.81, "Co–Co": 2.83, "Mg–Mn": 3.33, "Mg–Co": 3.36}, "lowest_mixture_of_other_formulas": [{"formula": "Mg2Mn3O8", "space_group": "R-3m", "share_of_atoms": 0.5, "formation_energy_eV_per_atom": -2.27, "structure_is_by_analogy": true}, {"formula": "Co3O4", "space_group": "Fd-3m", "share_of_atoms": 0.359, "formation_energy_eV_per_atom": -1.309, "structure_is_from": "the Materials Project"}, {"formula": "MnO2", "space_group": "P4_2/mnm", "share_of_atoms": 0.115, "formation_energy_eV_per_atom": -1.836, "structure_is_from": "the Materials Project"}, {"formula": "O2", "share_of_atoms": 0.026}], "energy_above_that_mixture_meV_per_atom": 31}, "notes_on_the_results": {"notes": ["Through its 4 O, Mg shares corners with 6 Co and 6 Mn. Through its 6 O, Co shares edges with 2 Co and 4 Mn, and corners with 3 Mg. Through its 6 O, Mn shares edges with 4 Co and 2 Mn, and corners with 3 Mg.", "Learned potentials relaxed some other structures of this formula and put them higher, and DFT didn't calculate them, so one may still be lower. The nearest are in space groups P-1 and C2/m, and are estimated to lie about 50 and 55 meV per atom higher.", "Occupations of the d shells' natural orbitals, out of 1 for each spin, with U = 2.3 eV on Co and 1.7 eV on Mn: Co, majority 0.99 × 3, 0.34, 0.33 and minority 0.99 × 3, 0.33 × 2; Mn, majority 0.99 × 3, 0.52, 0.50 and minority 0.33, 0.32, 0.12, 0.10 × 2."]}, "run_times": {"relaxation_and_ground_state": ["The learned potential PET-OMat, first guess at the structure, which DFT may not use (13 atoms): 12 s on 4 vCPUs (AMD EPYC).", "r²SCAN+U single point, 20 runs (spin-polarised): from 7 s (13 atoms, 48 k-points, light settings) to 64 s (26 atoms, 24 k-points, light settings) on 4 vCPUs, summing to 8.8 min.", "r²SCAN+U single point, 3 runs (spin-polarised, light settings): from 10 s (26 atoms, 64 k-points) to 27 s (13 atoms, 5×5×5 k-mesh) on 16 vCPUs, summing to 51 s.", "r²SCAN+U search for the lowest filling of the orbitals, 2 runs (13 atoms, spin-polarised, light settings): 95 s (3×3×3 k-mesh) and 2.9 min (16 k-points) on 4 vCPUs.", "r²SCAN+U relaxation, 2 runs (spin-polarised): 18 s (13 atoms, 4×4×4 k-mesh, 5 steps) and 3.6 min (26 atoms, 150 k-points, 4 steps) on 4 vCPUs (Intel Xeon).", "r²SCAN+U single point (13 atoms, 48 k-points, light settings): 11 s on 4 vCPUs (AMD EPYC).", "r²SCAN+U single point with band energies (26 atoms, 150 k-points, bands at 73 k-points, spin-polarised): 5 s on one H100 GPU.", "r²SCAN+U single point with band energies (26 atoms, 150 k-points, bands at 16 k-points, spin-polarised): 1.8 min on 4 vCPUs (Intel Xeon Platinum 8488C).", "r²SCAN+U single point with band energies (26 atoms, 150 k-points, bands at 13 k-points, spin-polarised): 42 s on 16 vCPUs (Intel Xeon).", "Together these used 1.7 vCPU-hours and 5 s of an H100."]}}